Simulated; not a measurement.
{"formula": "RbCuCl3", "space_group": "C2/c", "property": "surface energy and band edges", "of": {"face": "(1 1 0)", "termination": "RbCl, with Rb at 0.31 Å beneath it as cut"}, "method": {"name": "r²SCAN on a slab, with HSE06 for the band edges that are marked so", "program": "dft", "known_error": "Magnets with a gap are untested, and on ten faces of other crystals ionisation energies were on average 0.8 eV too low in r²SCAN and 0.4 eV off in HSE06, and up to 1.7 and 1.1 too low."}, "notes": ["The slab was started in the crystal's magnetic order, and no other was tried at the face.", "The moments are sizes, for each element's outermost atoms, however deep those lie. Each is within a sphere whose radius is about 0.4 of its atom's shortest bond, so a change in that bond at the face changes the value by that alone.", "The cut breaks 16.2 Rb–Cl (3.39 to 3.82 Å) bonds per nm², for the two new faces together.", "The slab's atoms weren't shaken in DFT, so any distortion that orders the orbitals at the face may have been missed. In our tests with a U on six faces whose ions have a choice of orbitals, shaking lowered two surface energies, by 12 and 23%.", "The slab is bare and stoichiometric. A learned potential (PET-OMat) chose its cut and starting positions, from which r²SCAN relaxed it, with its middle held. A reconstruction may have been missed.", "The remaining notes are on the crystal's structure and ground state.", "A measured crystal that otherwise matches it is reported with a distortion to a lower symmetry, which the calculated one lacks.", "A real form can lie above another if it is made at high pressure or temperature. DFT can also misrank two forms, as r²SCAN puts rutile above anatase, and hcp Co above bcc.", "r²SCAN can choose the wrong magnetic order, or give one to a crystal that really has none."], "caution": "Some of these results are doubtful; see the notes after them.", "structure": {"cell": {"a": 12.109, "b": 6.925, "c": 12.366, "beta": 91.57}, "sites": [["Rb", "8f", 0.1667, 0.4758, 0.3729], ["Cu", "4a", 0, 0, 0], ["Cu", "4e", 0, 0.9505, 0.25], ["Cl", "8f", 0.0729, 0.1923, 0.1403], ["Cl", "8f", 0.0844, 0.2793, 0.6474], ["Cl", "8f", 0.1621, 0.0207, 0.9111]], "relaxed_in": "r²SCAN", "starting_structure": "a measured one from the Crystallography Open Database", "slab": {"atoms": 80, "thickness_A": 24.0, "surface_cell": {"a": 6.98, "b": 12.37, "gamma": 91.4}}}, "values": {"surface_energy_J_per_m2": 0.13, "ionisation_energy_eV": 5.79, "electron_affinity_eV": 4.75, "ionisation_energy_hse06_eV": 6.73, "electron_affinity_hse06_eV": 3.96, "gap_at_face_eV": 1.04, "tensile_surface_stress_averaged_over_directions_N_per_m": 0.1, "outer_atoms_move_out_from_slab_middle_A": {"Rb": -0.26, "Cl": 0.01}, "moment_within_spheres_of_topmost_atoms_μB": {"Cu": 0.58}, "their_moment_within_spheres_in_the_crystal_μB": {"Cu": 0.58}}, "ground_state": {"method": "r²SCAN", "program": "dft", "energy_above_hull_meV_per_atom": 9, "magnetic_order": "antiferromagnetic"}, "notes_on_the_results": {"notes": ["The face is weakly bound and r²SCAN lacks long-range dispersion forces, so its surface energy may be too low.", "The remaining notes are on the crystal's structure and ground state.", "The crystal's relaxation began in space group C2 with 20 atoms in the primitive cell, and ended within 0.03 Å of the higher symmetry of space group C2/c.", "The crystal lies 9 meV per atom above another structure of this formula, one from the Materials Project in space group I4/mcm.", "Without a U, the gap in r²SCAN of a compound with moments on an open d shell can be several times too narrow."]}, "run_times": {"this_property": ["The learned potential PET-OMat, first guess at the structure, which DFT may not use (40 atoms): 8 s on 4 vCPUs (AMD EPYC).", "The learned potential PET-OMat, screening and relaxations of candidate slabs, 5 runs: from 87 s (at most 96 atoms, 1 face) to 8.8 min (at most 200 atoms, 4 faces) on 16 vCPUs (AMD EPYC), summing to 23 min.", "r²SCAN relaxation in a fixed cell, 8 runs (spin-polarised, cell with vacuum): from 92 s (40 atoms, 6 k-points, 5 steps) to 5.3 min (80 atoms, 8 k-points, 5 steps) on 16 vCPUs (Intel Xeon), summing to 27 min.", "r²SCAN single point, 18 runs (spin-polarised): from 39 s (40 atoms, 6 k-points, cell with vacuum) to 7.9 min (120 atoms, 9 k-points, cell with vacuum) on 16 vCPUs (Intel Xeon), summing to 45 min.", "r²SCAN single point with band energies, 5 runs (spin-polarised): from 10 s (40 atoms, 8 k-points, bands at 1 k-point) to 27 min (120 atoms, 9 k-points, bands at 14 k-points, cell with vacuum) on 16 vCPUs, summing to 53 min.", "HSE06 single point with band energies (40 atoms, 6 k-points, bands at 4 k-points, spin-polarised): 3.2 min on 32 vCPUs (Intel Xeon).", "HSE06 single point, 4 runs (spin-polarised, cell with vacuum): from 1.8 min (40 atoms, 2 k-points) to 21 min (80 atoms, 4 k-points) on 16 vCPUs (Intel Xeon), summing to 41 min.", "Together these used 52 vCPU-hours.", "These runs were for 4 cuts of its faces together."]}}